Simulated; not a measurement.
{"formula": "TiMo2AlC2", "space_group": "P6_3/mmc", "property": "shifts of the vibrations at Γ with pressure", "method": {"name": "harmonic modes at Γ, from force constants by perturbation theory in r²SCAN, in cells with 2% less and more volume, with the shape and atoms relaxed", "program": "The DFT code, with our own scripts for the modes and their slopes", "known_error": "In our only test on a metal, Sb, the slope was nearly twice the measured one, while in 14 insulators without moments, half of 62 measured slopes, all under 10 cm⁻¹ per GPa, were met within 0.4."}, "notes": ["A Grüneisen parameter is −d ln ν/d ln V, and a slope is that times the frequency over the bulk modulus, both at zero pressure and 0 K.", "In our tests, two codes' Grüneisen parameters differed by up to 0.15 for lines above 170 cm⁻¹, and mostly by up to 0.4 for those from 90 to 150, and none under 90 was compared. For a line near 90 cm⁻¹ that pressure softens fast, they were −5.9 and −4.4.", "In our tests on 20 non-magnetic metals in r²SCAN, 1.5 times the k-points along each axis changed the highest line's Grüneisen parameter by 3% or less in 18, and by 10 and 14% in the other two.", "The k-points can move a metal's low modes far: in our tests a denser mesh raised one by half in one metal, and made a large imaginary one real in another."], "caution": "Some of these results are doubtful; see the notes after them.", "values": {"highest_mode_slope_cm-1_per_GPa": 3.9, "highest_mode_gruneisen_parameter": 1.26, "least_gruneisen_parameter_of_modes_from_50_cm-1": 1.1, "modes": [{"frequency_cm-1": 70, "symmetry": "E2u", "allowed_in": "neither Raman nor infrared", "gruneisen_parameter": 2.1, "slope_cm-1_per_GPa": 0.6, "kinetic_energy_and_motion": "Mo 71%, Ti 20%"}, {"frequency_cm-1": 99, "symmetry": "E2g", "allowed_in": "Raman", "gruneisen_parameter": 1.6, "slope_cm-1_per_GPa": 0.7, "kinetic_energy_and_motion": "Mo 80%, Al 18%"}, {"frequency_cm-1": 111, "symmetry": "B2u", "allowed_in": "neither Raman nor infrared", "gruneisen_parameter": 1.9, "slope_cm-1_per_GPa": 0.9, "kinetic_energy_and_motion": "Mo 69%, Ti 21%"}, {"frequency_cm-1": 126, "symmetry": "E1g", "allowed_in": "Raman", "gruneisen_parameter": 2.0, "slope_cm-1_per_GPa": 1.1, "kinetic_energy_and_motion": "Mo 98%"}, {"frequency_cm-1": 162, "symmetry": "B1g", "allowed_in": "neither Raman nor infrared", "gruneisen_parameter": 1.1, "slope_cm-1_per_GPa": 0.8, "kinetic_energy_and_motion": "Mo 79%, Al 18%"}, {"frequency_cm-1": 177, "symmetry": "E1u", "allowed_in": "infrared", "gruneisen_parameter": 2.28, "slope_cm-1_per_GPa": 1.7, "kinetic_energy_and_motion": "Al 88%"}, {"frequency_cm-1": 180, "symmetry": "E2g", "allowed_in": "Raman", "gruneisen_parameter": 2.48, "slope_cm-1_per_GPa": 1.9, "kinetic_energy_and_motion": "Al 82%, Mo 18%"}, {"frequency_cm-1": 195, "symmetry": "E2u", "allowed_in": "neither Raman nor infrared", "gruneisen_parameter": 1.94, "slope_cm-1_per_GPa": 1.6, "kinetic_energy_and_motion": "Ti 71%, Mo 26%"}, {"frequency_cm-1": 198, "symmetry": "E1u", "allowed_in": "infrared", "gruneisen_parameter": 1.99, "slope_cm-1_per_GPa": 1.7, "kinetic_energy_and_motion": "Ti 67%, Mo 28%"}, {"frequency_cm-1": 212, "symmetry": "A1g", "allowed_in": "Raman", "gruneisen_parameter": 1.48, "slope_cm-1_per_GPa": 1.3, "kinetic_energy_and_motion": "Mo 97%"}, {"frequency_cm-1": 307, "symmetry": "A2u", "allowed_in": "infrared", "gruneisen_parameter": 1.43, "slope_cm-1_per_GPa": 1.9, "kinetic_energy_and_motion": "Ti 68%, Al 21%"}, {"frequency_cm-1": 318, "symmetry": "B2u", "allowed_in": "neither Raman nor infrared", "gruneisen_parameter": 1.22, "slope_cm-1_per_GPa": 1.7, "kinetic_energy_and_motion": "Ti 73%, Mo 26%"}, {"frequency_cm-1": 351, "symmetry": "B1g", "allowed_in": "neither Raman nor infrared", "gruneisen_parameter": 2.57, "slope_cm-1_per_GPa": 3.9, "kinetic_energy_and_motion": "Al 82%, Mo 17%"}, {"frequency_cm-1": 352, "symmetry": "A2u", "allowed_in": "infrared", "gruneisen_parameter": 2.38, "slope_cm-1_per_GPa": 3.6, "kinetic_energy_and_motion": "Al 69%, Mo 21%"}, {"frequency_cm-1": 581, "symmetry": "E2u", "allowed_in": "neither Raman nor infrared", "gruneisen_parameter": 1.31, "slope_cm-1_per_GPa": 3.3, "kinetic_energy_and_motion": "C 88%; stretches Ti–C and Mo–C"}, {"frequency_cm-1": 581, "symmetry": "E1u", "allowed_in": "infrared", "gruneisen_parameter": 1.31, "slope_cm-1_per_GPa": 3.3, "kinetic_energy_and_motion": "C 88%; stretches Ti–C and Mo–C"}, {"frequency_cm-1": 587, "symmetry": "E2g", "allowed_in": "Raman", "gruneisen_parameter": 1.33, "slope_cm-1_per_GPa": 3.4, "kinetic_energy_and_motion": "C 97%; stretches Mo–C and Ti–C"}, {"frequency_cm-1": 589, "symmetry": "E1g", "allowed_in": "Raman", "gruneisen_parameter": 1.32, "slope_cm-1_per_GPa": 3.3, "kinetic_energy_and_motion": "C 98%; stretches Mo–C and Ti–C"}, {"frequency_cm-1": 667, "symmetry": "A2u", "allowed_in": "infrared", "gruneisen_parameter": 1.47, "slope_cm-1_per_GPa": 4.2, "kinetic_energy_and_motion": "C 90%; stretches Ti–C and Mo–C"}, {"frequency_cm-1": 667, "symmetry": "B2u", "allowed_in": "neither Raman nor infrared", "gruneisen_parameter": 1.46, "slope_cm-1_per_GPa": 4.2, "kinetic_energy_and_motion": "C 89%; stretches Ti–C and Mo–C"}, {"frequency_cm-1": 724, "symmetry": "A1g", "allowed_in": "Raman", "gruneisen_parameter": 1.31, "slope_cm-1_per_GPa": 4.1, "kinetic_energy_and_motion": "C 97%; stretches Mo–C and Ti–C"}, {"frequency_cm-1": 726, "symmetry": "B1g", "allowed_in": "neither Raman nor infrared", "gruneisen_parameter": 1.26, "slope_cm-1_per_GPa": 3.9, "kinetic_energy_and_motion": "C 97%; stretches Mo–C and Ti–C"}], "bulk_modulus_GPa": 232, "percent_change_of_axes_for_1_percent_of_volume": {"a": 0.32, "c": 0.35}}, "structure": {"cell": {"a": 2.988, "c": 18.74}, "sites": [["Ti", "2a", 0, 0, 0], ["Mo", "4f", "1/3", "2/3", 0.1336], ["Al", "2b", 0, 0, 0.25], ["C", "4f", "1/3", "2/3", 0.5684]], "relaxed_in": "r²SCAN", "starting_structure": "a calculated one from the Open Quantum Materials Database"}, "ground_state": {"method": "r²SCAN", "program": "dft", "energy_above_hull_meV_per_atom": 5, "magnetic_order": "none"}, "notes_on_the_results": {"notes": ["If it's really a metal, free electrons largely hide the infrared lines.", "A separate calculation of its harmonic spectrum, by frozen waves, found no imaginary mode at its own wavevectors."]}, "run_times": {"this_property": ["r²SCAN relaxation in a fixed cell, 5 runs (12 atoms, 867 k-points): from 7 s (1 step) to 19 s (3 steps) on 16 vCPUs (AMD EPYC), summing to 62 s.", "r²SCAN DFPT Γ-point phonons with their ground state, 3 runs (12 atoms, 867 k-points): 5.8 to 7.5 min each on 16 vCPUs (AMD EPYC), summing to 20 min.", "Together these used 5.7 vCPU-hours."]}}